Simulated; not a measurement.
{"formula": "LiSn2BrCl4", "space_group": "C2/m", "property": "refractive index and optical absorption", "method": {"name": "r²SCAN+rVV10 by independent particles, moved to HSE06's gap, without excitons, local fields, phonons or spin–orbit coupling", "program": "dft", "known_error": "In our tests on 54 crystals with direct gaps over 1.2 eV, it missed the refractive index measured below the gap by 3% on average, while Abbe numbers were about a quarter too high, and absorption near the edge was often only half the measured."}, "notes": ["The onsets share the error of HSE06's gap. In our tests on 31 oxides and halides of Zn, Cd, Ga, In, Ge, Sn or Sb, HSE06's gap was nearly always narrower than the measured one, by 0.55 eV on average.", "Coordinates of k are in the reciprocal axes of the conventional cell.", "The remaining notes are on the crystal's structure and ground state.", "The gap of a halide in r²SCAN+rVV10 is typically 25 to 35% too narrow, by our tests.", "With spin–orbit coupling a gap in r²SCAN+rVV10 is usually too narrow, so it needn't be nearer the real one than the gap without."], "caution": "Some of these results are doubtful; see the notes after them.", "values": {"refractive_index_at_long_wavelengths": 2.27, "electronic_permittivity": 5.16, "refractive_index_at_589_nm": 2.4, "refractive_index_at_589_nm_by_polarisation": {"at 27° from c": 2.22, "along b": 2.46, "at 52° from a": 2.51}, "birefringence_at_long_wavelengths": 0.229, "birefringence_at_589_nm": 0.292, "abbe_number": 13, "onset_of_direct_absorption_at_1_per_μm_eV": 3.48, "onset_above_band_gap_eV": 0.05, "onset_of_direct_absorption_at_10_per_μm_eV": 3.87, "direct_absorption_at_589_nm_per_μm": 0, "efficiency_of_an_ideal_solar_cell_0.5_μm_thick_by_direct_absorption_percent": 1.4}, "structure": {"cell": {"a": 12.23, "b": 3.956, "c": 8.868, "beta": 114.95}, "sites": [["Li", "2a", 0, 0, 0], ["Sn", "4i", 0.1904, 0, 0.7324], ["Br", "2d", 0, 0.5, 0.5], ["Cl", "4i", 0.1619, 0, 0.297], ["Cl", "4i", 0.3805, 0, 0.0549]], "relaxed_in": "r²SCAN+rVV10", "starting_structure": "a calculated one from the Alexandria database"}, "ground_state": {"method": "r²SCAN+rVV10", "program": "dft", "energy_above_hull_meV_per_atom": 35, "magnetic_order": "none"}, "notes_on_the_results": {"notes": ["Every transition is moved up by 0.47 eV, which makes the least direct gap 3.42 eV, as in HSE06. That is also its band gap.", "The transition across r²SCAN+rVV10's least direct gap, at the zone-boundary point k = (1, 0, 0), is allowed: its Kane energy 2|p|²/m is 2.63 eV, as a mean over polarisations.", "Some polarisation reaches 1 per μm at 3.43 eV, and at 3.82 eV all of them do, a spread of 0.39 eV. The first polarisation lies nearly perpendicular to the bc plane and the last along b, 90° apart.", "Up to 10 eV, the mean ε₂, smoothed by 0.1 eV, has peaks of 11 at 4.9 eV and 7.5 at 6.2 eV.", "Spin–orbit coupling, which is left out, narrows the least direct gap by 0.10 eV, and may move the onsets by as much."]}, "run_times": {"this_property": ["HSE06 single point with band energies (8 atoms, 54 k-points, bands at 7 k-points): 15 s on 16 vCPUs (Intel Xeon).", "r²SCAN+rVV10 single point with independent-particle optics (8 atoms, 108 k-points, 70 bands, k·p interpolation between the k-points): 45 s on 4 vCPUs (Intel Xeon).", "r²SCAN+rVV10 single point with independent-particle optics (8 atoms, 108 k-points, 1 k-point for the optics, 17 empty bands): 29 s on 4 vCPUs (Intel Xeon).", "Together these used 8.9 vCPU-minutes."]}}